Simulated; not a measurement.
{"formula": "CmHI2", "space_group": "R3m", "property": "relaxed structure and formation energy", "method": {"name": "r²SCAN+rVV10", "program": "dft", "known_error": "On compounds of Pa to Cm in our tests, with or without rVV10, it missed over 50 measured formation enthalpies by 0.07 to 0.08 eV per atom and 147 volumes by 2.2% on average."}, "notes": ["DFT took every step of the relaxation. No distortion of lower symmetry was looked for, except any that an order of spins or orbitals brings, so the crystal may be unstable against one.", "The values with spin–orbit coupling rest on a further run, with no atom moved and the spins started along c. All the others leave it out. With Pa to Cm we haven't tested the coupling's effect on the formation energy against measurement, and it can differ much between functionals and between programs.", "The hull is built from a list of measured and predicted phases of these elements, in the same method. Most of those were relaxed by a learned potential and then loosely by DFT, which in a few left the potential's cell as it was.", "In our tests the cohesive energies of Th to Cm missed by up to 1 eV per atom.", "The density takes Cm's mass number as 247.", "The formation energy leaves out zero-point energy, which matters with so much hydrogen.", "A label such as I1 counts that element's sites, in the structure's order.", "Nearly all the compounds of Cm from which the hull is built are copies of like elements' compounds, so a missing competing phase is likelier than usual.", "Curium has no stable isotope, so this crystal is radioactive.", "Its gap is called direct or indirect in the zone of the magnetic cell, which is 4 times as large as the crystal's primitive cell and folds its bands.", "The gap of a halide in r²SCAN+rVV10 is typically 25 to 35% too narrow, by our tests.", "With spin–orbit coupling a gap in r²SCAN+rVV10 is usually too narrow, so it needn't be nearer the real one than the gap without.", "r²SCAN+rVV10 can choose the wrong magnetic order, or give one to a crystal that really has none."], "structure": {"cell": {"a": 4.049, "c": 23.263}, "sites": [["Cm", "3a", 0, 0, 0], ["H", "3a", 0, 0, 0.3333], ["I", "3a", 0, 0, 0.5744], ["I", "3a", 0, 0, 0.7588]], "relaxed_in": "r²SCAN+rVV10", "before_relaxation": {"source": "a guess, made by putting other elements into another crystal's structure, with its cell estimated from like compounds, by learned potentials and a fit to DFT's volumes", "space_group": "R3m", "cell": {"a": 4.067, "c": 24.654}, "sites": [["Cm", "3a", 0, 0, 0], ["H", "3a", 0, 0, 0.3333], ["I", "3a", 0, 0, 0.5789], ["I", "3a", 0, 0, 0.7543]]}}, "values": {"formation_energy_eV_per_atom": -1.329, "energy_above_hull_meV_per_atom": 0, "cohesive_energy_eV_per_atom": 3.67, "band_gap_eV": 2.74, "gap_is_direct": false, "least_direct_gap_eV": 2.77, "density_g_per_cm3": 7.57, "volume_Å3_per_atom": 27.52, "magnetic_order": "antiferromagnetic", "kind_of_order_is_decided_in_this_method": true, "net_moment_μB_per_formula_unit": 0.0, "formation_energy_with_spin_orbit_eV_per_atom": -1.301, "band_gap_with_spin_orbit_eV": 2.3, "dimensions_of_bonding": 2, "is_polar": true, "nearest_neighbours_Å": {"Cm–H": 2.34, "Cm–I": 3.17}, "neighbours": {"Cm": "3 H at 2.34 Å and 6 I at 3.17 Å", "H": "3 Cm at 2.34 Å", "I1": "3 Cm at 3.17 Å", "I2": "3 Cm at 3.17 Å"}, "lowest_mixture_of_other_formulas": [{"formula": "CmI3", "space_group": "Cmcm", "share_of_atoms": 0.5, "formation_energy_eV_per_atom": -1.534, "structure_is_by_analogy": true}, {"formula": "CmH2I", "space_group": "R-3m", "share_of_atoms": 0.5, "formation_energy_eV_per_atom": -0.982, "structure_is_by_analogy": true}], "energy_above_that_mixture_meV_per_atom": -71}, "notes_on_the_results": {"notes": ["Through its 3 H and 6 I, Cm shares faces with 6 Cm.", "The strongest bonds, judged by their lengths, form layers, and the shortest contact between those is I–I at 4.18 Å.", "The formation energy is relative to antiferromagnetic distorted double hcp Cm, H₂ molecules and solid I₂.", "Another structure of this formula, one built by analogy with a form of SmHI₂, in space group P6_3/mmc, is level with the crystal, and has nearly the same volume.", "The relaxed crystal is itself among the listed phases, one built by analogy with a form of PuHI₂."]}, "run_times": {"relaxation_and_ground_state": ["r²SCAN+rVV10 single point, 8 runs (spin-polarised): from 15 s (4 atoms, 50 k-points, light settings) to 65 s (16 atoms, 16 k-points, light settings) on 4 vCPUs (Intel Xeon), summing to 4.1 min.", "r²SCAN+rVV10 relaxation (4 atoms, 100 k-points, spin-polarised, 10 steps): 4.3 min on 4 vCPUs (Intel Xeon).", "r²SCAN+rVV10 relaxation, 4 runs (spin-polarised): from 34 s (4 atoms, 392 k-points, 2 steps) to 3.9 min (16 atoms, 128 k-points, 3 steps) on 16 vCPUs (Intel Xeon), summing to 7.8 min.", "r²SCAN+rVV10 single point with band energies, 4 runs (16 atoms, spin-polarised): from 75 s (16 k-points, bands at 14 k-points) to 4.5 min (128 k-points, bands at 73 k-points) on 16 vCPUs (Intel Xeon), summing to 10 min.", "r²SCAN+rVV10+SOC single point with band energies, 2 runs (16 atoms, 16 k-points): 5.9 min (bands at 14 k-points) and 27 min (with a search for the band edges over many further k-points) on 16 vCPUs (Intel Xeon).", "Together these used 14 vCPU-hours."]}}